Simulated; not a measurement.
{"formula": "Ba2Ca(HPO4)2(H2PO4)2", "space_group": "P2_1/c", "property": "electric field gradients and quadrupole couplings", "method": {"name": "r²SCAN", "program": "dft", "known_error": "In our tests on 74 crystals, 83 quadrupole couplings of various elements lay typically 10% from the measured ones, and within 25% four times in five, though small ones can be far off."}, "notes": ["The gradients are for atoms at rest. Vzz is the tensor's principal value of largest size. A coupling is the size of eQVzz/h, for the isotope's tabulated quadrupole moment Q (Stone, IAEA, INDC(NDS)-0833, 2021). A site's number counts its element's sites in the structure's order.", "Our tests had no ²H. Where water or a CH₃, NH₃ or NH₄ group turns, a measured coupling is an average, and can be far smaller.", "The remaining notes are on the crystal's structure and ground state.", "The gap in r²SCAN is typically 20 to 30% too narrow, by our tests."], "caution": "Some of these results are doubtful; see the notes after them.", "structure": {"cell": {"a": 5.496, "b": 10.204, "c": 12.369, "beta": 100.5}, "sites": [["Ba", "4e", 0.1383, 0.1552, 0.3227], ["Ca", "2a", 0, 0, 0], ["H", "4e", 0.2964, 0.5344, 0.0645], ["H", "4e", 0.3847, 0.6737, 0.757], ["H", "4e", 0.4367, 0.1844, 0.063], ["P", "4e", 0.2361, 0.6943, 0.9457], ["P", "4e", 0.414, 0.0071, 0.7984], ["O", "4e", 0.0749, 0.7278, 0.5087], ["O", "4e", 0.1613, 0.6941, 0.822], ["O", "4e", 0.1812, 0.0078, 0.8476], ["O", "4e", 0.2425, 0.5458, 0.9818], ["O", "4e", 0.3614, 0.0562, 0.1279], ["O", "4e", 0.374, 0.5604, 0.1861], ["O", "4e", 0.4732, 0.1578, 0.782], ["O", "4e", 0.4828, 0.2378, 0.5209]], "relaxed_in": "r²SCAN", "starting_structure": "a measured one from the Crystallography Open Database"}, "values": {"sites": {"Ba": {"Vzz_1e21_V_per_m2": 7.29, "asymmetry": 0.82, "isotope": "137Ba", "quadrupole_coupling_size_MHz": 41.6, "highest_NQR_line_MHz": 23.0}, "Ca": {"Vzz_1e21_V_per_m2": -2.02, "asymmetry": 0.35, "isotope": "43Ca", "quadrupole_coupling_size_MHz": 2.0, "highest_NQR_line_MHz": 0.423}, "H1": {"Vzz_1e21_V_per_m2": 2.19, "asymmetry": 0.13, "isotope": "2H", "quadrupole_coupling_size_MHz": 0.151, "highest_NQR_line_MHz": 0.118}, "H2": {"Vzz_1e21_V_per_m2": 2.6, "asymmetry": 0.11, "isotope": "2H", "quadrupole_coupling_size_MHz": 0.18, "highest_NQR_line_MHz": 0.14}, "H3": {"Vzz_1e21_V_per_m2": 2.53, "asymmetry": 0.16, "isotope": "2H", "quadrupole_coupling_size_MHz": 0.175, "highest_NQR_line_MHz": 0.138}, "P1": {"Vzz_1e21_V_per_m2": -4.24, "asymmetry": 0.57}, "P2": {"Vzz_1e21_V_per_m2": 3.41, "asymmetry": 0.39}, "O1": {"Vzz_1e21_V_per_m2": 8.28, "asymmetry": 0.25, "Vzz_axis": "towards a neighbouring P", "isotope": "17O", "quadrupole_coupling_size_MHz": 5.12, "highest_NQR_line_MHz": 1.52}, "O2": {"Vzz_1e21_V_per_m2": 8.06, "asymmetry": 0.09, "Vzz_axis": "towards a neighbouring P", "isotope": "17O", "quadrupole_coupling_size_MHz": 4.99, "highest_NQR_line_MHz": 1.49}, "O3": {"Vzz_1e21_V_per_m2": 7.87, "asymmetry": 0.14, "Vzz_axis": "towards a neighbouring P", "isotope": "17O", "quadrupole_coupling_size_MHz": 4.87, "highest_NQR_line_MHz": 1.46}, "O4": {"Vzz_1e21_V_per_m2": 10.8, "asymmetry": 0.98, "isotope": "17O", "quadrupole_coupling_size_MHz": 6.69, "highest_NQR_line_MHz": 1.77}, "O5": {"Vzz_1e21_V_per_m2": 8.15, "asymmetry": 0.31, "Vzz_axis": "towards a neighbouring P", "isotope": "17O", "quadrupole_coupling_size_MHz": 5.04, "highest_NQR_line_MHz": 1.49}, "O6": {"Vzz_1e21_V_per_m2": 8.38, "asymmetry": 0.14, "Vzz_axis": "towards a neighbouring P", "isotope": "17O", "quadrupole_coupling_size_MHz": 5.19, "highest_NQR_line_MHz": 1.55}, "O7": {"Vzz_1e21_V_per_m2": 11.3, "asymmetry": 0.94, "Vzz_axis": "at 33° to the line to its nearest atom, an H", "isotope": "17O", "quadrupole_coupling_size_MHz": 6.97, "highest_NQR_line_MHz": 1.86}, "O8": {"Vzz_1e21_V_per_m2": 11.6, "asymmetry": 0.97, "isotope": "17O", "quadrupole_coupling_size_MHz": 7.2, "highest_NQR_line_MHz": 1.91}}}, "ground_state": {"method": "r²SCAN", "program": "dft", "energy_above_hull_meV_per_atom": 0, "magnetic_order": "none"}, "notes_on_the_results": {"notes": ["By Löwdin's projections, O4's p orbital along the axis of Vzz holds 1.48 electrons, and the two across it 1.79 each on average; O7's p orbital along the axis of Vzz holds 1.48 electrons, and the two across it 1.79 each on average; O8's p orbital along the axis of Vzz holds 1.47 electrons, and the two across it 1.79 each on average. These counts move charge from anions to cations, so they compare only between sites with like neighbours, and to about 0.03 electron. In our tests such counts followed large changes of a gradient, but not always those of about 10%.", "Where the asymmetry is near 1, Vzz's sign and axis say little."]}, "run_times": {"this_property": ["r²SCAN single point with electric field gradients (58 atoms, 72 k-points): 28 s on 16 vCPUs (AMD EPYC).", "r²SCAN single point (58 atoms, 72 k-points): 56 s on 16 vCPUs (AMD EPYC).", "Together these used 22 vCPU-minutes."]}}